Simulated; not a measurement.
{"formula": "Mg2SeS", "space_group": "R-3m", "property": "vacancy", "of": {"defect": "S vacancy", "charge": 0}, "method": {"name": "r²SCAN supercell, relaxed in a fixed cell", "program": "dft", "known_error": "In 25 pure metals the vacancy's energy was 0.3 eV from the measured one on average and up to 1.1 eV off, and five vacancies other than O's in compounds with a gap were 0.2 to 1.1 eV too low; no alloy or metallic compound was checked, and of magnetic compounds only two oxides, whose O vacancies were 0.3 and 0.9 eV too high."}, "notes": ["It is in a supercell of 64 atoms that repeats every 10.7 Å.", "In the compound the chemical potential of S is at most its element's, and wherever it is lower, the vacancy costs less by as much.", "Only the neutral defect was calculated, though in a crystal with a gap a charged one may cost less.", "The remaining notes are on the crystal's structure and ground state.", "The gap in r²SCAN is typically 20 to 30% too narrow, by our tests."], "values": {"formation_energy_with_its_atom_put_in_its_element_eV": 4.81, "the_same_with_no_atom_moved_eV": 4.85, "element_as": "orthorhombic S₈ (space group Fddd)", "change_of_net_moment_muB": 0.0}, "structure": {"cell": {"a": 3.775, "c": 18.497}, "sites": [["Mg", "6c", 0, 0, 0.2469], ["Se", "3a", 0, 0, 0], ["S", "3b", 0, 0, 0.5]], "relaxed_in": "r²SCAN", "starting_structure": "a calculated one from the Alexandria database"}, "ground_state": {"method": "r²SCAN", "program": "dft", "energy_above_hull_meV_per_atom": 19, "magnetic_order": "none"}, "notes_on_the_results": {"notes": ["Relaxing moves the nearest atoms: 6 Mg by 0.05 Å inwards.", "The crystal's gap in r²SCAN is 2.66 eV, and the vacancy leaves 2.0 electrons in it, about 1.2 eV above the valence band.", "A learned potential (PET-OMat) gave DFT its first guess. It also pushed the atoms around this vacancy to look for other minima, and the lowest that it reached in that way led DFT to the same energy as another starting structure."]}, "run_times": {"this_property": ["The learned potential PET-OMat, relaxations of a supercell with a vacancy (63 atoms, 1 defect position): 37 s on 16 vCPUs (AMD EPYC).", "r²SCAN relaxation in a fixed cell, 3 runs (4 k-points): from 10 s (64 atoms, 3 steps) to 17 s (63 atoms, 6 steps) on 16 vCPUs (AMD EPYC), summing to 38 s.", "r²SCAN single point, 5 runs: from 5 s (4 atoms, 64 k-points) to 43 s (63 atoms, 4 k-points, spin-polarised) on 4 vCPUs (AMD EPYC), summing to 1.9 min.", "r²SCAN single point, 3 runs (63 atoms): from 14 s to 21 s (both of those: 4 k-points, spin-polarised) on 16 vCPUs (AMD EPYC), summing to 50 s.", "Together these used 41 vCPU-minutes.", "Its runs, timed or not, include those on the perfect crystal, but not any shared ones behind its element's energy."]}}